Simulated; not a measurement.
{"formula": "HfTi4N4", "space_group": "I4/m", "property": "plasma frequency and Fermi velocity", "method": {"name": "r²SCAN", "program": "The DFT code and BoltzTraP2 26.3.1", "known_error": "In our tests on 28 metals, its plasma frequencies missed the measured ones by 13% in the median and were mostly too high, most of all in the magnets Fe and FeSn, at 1.7 and 2.6 times the measured."}, "notes": ["BoltzTraP2 interpolated the bands from 282 irreducible k-points. The sums over the Fermi surface are at 300 K, without spin–orbit coupling. The plasma frequency is Drude's, unscreened. All electrons are taken to have one mean free path λ, which isn't calculated. Correlations that make electrons heavier are left out."], "values": {"plasma_frequency_eV": 4.06, "rms_fermi_velocity_1e5_m_per_s": 3.89, "resistivity_times_mean_free_path_1e-16_ohm_m2": 12.3, "lowest_plasma_frequency_eV": 3.84, "highest_plasma_frequency_eV": 4.48, "resistivity_times_mean_free_path_along_best_axis_1e-16_ohm_m2": 10.6, "resistivity_times_mean_free_path_along_worst_axis_1e-16_ohm_m2": 13.5}, "structure": {"cell": {"a": 6.834, "c": 4.221}, "sites": [["Hf", "2a", 0, 0, 0], ["Ti", "8h", 0.1849, 0.3932, 0], ["N", "8h", 0.1027, 0.695, 0]], "relaxed_in": "r²SCAN", "starting_structure": "a calculated one from the Alexandria database"}, "ground_state": {"method": "r²SCAN", "program": "dft", "energy_above_hull_meV_per_atom": 47, "magnetic_order": "none"}, "notes_on_the_results": {"notes": ["The plasma frequency is 3.84 eV in the ab plane and 4.48 along c, with a root mean square of 4.06.", "The resistivity times λ is 13.5 × 10⁻¹⁶ Ω m² in the ab plane and 10.6 along c, with a harmonic mean of 12.3."]}, "run_times": {"this_property": ["r²SCAN single point with band energies (9 atoms, 500 k-points, bands at 112 k-points): 12 s on 4 vCPUs (AMD EPYC).", "r²SCAN single point with band energies, 2 runs (9 atoms, 500 k-points): 6 s (bands at 282 k-points) and 8 s (bands at 320 k-points) on 16 vCPUs (AMD EPYC).", "BoltzTraP2, band interpolation and Boltzmann transport, 2 runs (9 atoms, 5 bands): 4 s (112 irreducible k-points) and 5 s (282 irreducible k-points) on 4 vCPUs (Intel Xeon).", "Together these used 5.1 vCPU-minutes."]}}